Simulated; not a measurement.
{"formula": "TiPtCu4", "space_group": "F-43m", "property": "relaxed structure and formation energy", "method": {"name": "r²SCAN", "program": "dft", "known_error": "On alloys and other crystals with few anions or none in our tests, it missed measured formation enthalpies by 0.05 eV per atom and volumes by 1.5% on average. Its competing phases and elements may have used any of our builds. Put on one zero, their energies agreed within 0.13 meV per atom in nine of ten, but about one magnetic run in fifty ended in another state."}, "notes": ["A learned potential took the relaxation's first steps, and DFT finished it. No distortion of lower symmetry was looked for, except any that an order of spins or orbitals brings, so the crystal may be unstable against one.", "The values with spin–orbit coupling rest on a further run, with no atom moved. All the others leave it out.", "The hull is built from a list of measured and predicted phases of these elements, in the same method. Most of those were relaxed by a learned potential and then loosely by DFT, which in a few left the potential's cell as it was.", "In our tests the cohesive energies of 22 transition metals missed by 0.4 eV per atom on average, and a compound carries its elements' errors in proportion.", "The states at the Fermi level are averaged over about 0.1 eV.", "The formation energy is relative to ω-Ti (lower in r²SCAN than its usual form), fcc Pt and fcc Cu.", "Our list of phases has no other structure of this formula, so none was compared."], "structure": {"cell": {"a": 6.721}, "sites": [["Ti", "4a", 0, 0, 0], ["Pt", "4c", 0.25, 0.25, 0.25], ["Cu", "16e", 0.6248, 0.6248, 0.6248]], "relaxed_in": "r²SCAN", "before_relaxation": {"source": "a calculated one from the Alexandria database", "space_group": "F-43m", "cell": {"a": 6.795}, "sites": [["Ti", "4a", 0, 0, 0], ["Pt", "4c", 0.25, 0.25, 0.25], ["Cu", "16e", 0.6249, 0.6249, 0.6249]]}}, "values": {"formation_energy_eV_per_atom": -0.302, "energy_above_hull_meV_per_atom": 39, "cohesive_energy_eV_per_atom": 4.63, "band_gap_eV": 0.0, "states_at_fermi_level_per_eV_per_atom": 0.25, "unenhanced_sommerfeld_coefficient_mJ_per_K2_per_mol_of_atoms": 0.58, "density_g_per_cm3": 10.88, "volume_Å3_per_atom": 12.65, "magnetic_order": "none", "formation_energy_with_spin_orbit_eV_per_atom": -0.298, "band_gap_with_spin_orbit_eV": 0.0, "states_at_fermi_level_with_spin_orbit_per_eV_per_atom": 0.2, "dimensions_of_bonding": 3, "is_polar": false, "nearest_neighbours_Å": {"Cu–Cu": 2.37, "Pt–Cu": 2.79, "Ti–Cu": 2.79}, "neighbours": {"Ti": "12 Cu at 2.79 Å and 4 Pt at 2.91 Å", "Pt": "12 Cu at 2.79 Å and 4 Ti at 2.91 Å", "Cu": "6 Cu (3 at 2.37 and 3 at 2.38 Å), 3 Pt at 2.79 Å and 3 Ti at 2.79 Å [icosahedron]"}, "lowest_mixture_of_other_formulas": [{"formula": "TiPtCu", "space_group": "I4mm", "share_of_atoms": 0.5, "formation_energy_eV_per_atom": -0.682, "structure_is_by_analogy": true}, {"formula": "Cu", "share_of_atoms": 0.5}], "energy_above_that_mixture_meV_per_atom": 39}, "notes_on_the_results": {"notes": ["No lower state came from starting with parallel or opposed spins.", "It has no gap, as the valence and conduction bands overlap, by at least 0.33 eV.", "With spin–orbit coupling it has no gap, as the valence and conduction bands overlap by at least 0.20 eV. Without it there is none, as they overlap by at least 0.33 eV. The two overlaps come from different k-points, so a change in them needn't all be the coupling's."]}, "run_times": {"relaxation_and_ground_state": ["The learned potential PET-MAD, first guess at the structure, which DFT may not use (6 atoms): 11 s on 4 vCPUs (AMD EPYC).", "r²SCAN single point, 9 runs: from 9 s (6 atoms, 432 k-points, light settings) to 52 s (12 atoms, 256 k-points, spin-polarised, light settings) on 4 vCPUs (Intel Xeon), summing to 2.9 min.", "r²SCAN relaxation (6 atoms, 8×8×8 k-mesh, 5 steps): 16 s on 4 vCPUs (Intel Xeon).", "r²SCAN single point with band energies, 4 runs (6 atoms, 8×8×8 k-mesh): from 6 s (bands at 10 k-points) to 43 s (bands at 333 k-points) on 4 vCPUs (Intel Xeon), summing to 72 s.", "r²SCAN single point with density of states (6 atoms, 6×6×6 k-mesh, 12×12×12 k-mesh for the density of states): 13 s on 4 vCPUs (Intel Xeon).", "r²SCAN+SOC single point with density of states (6 atoms, 6×6×6 k-mesh, 12×12×12 k-mesh for the density of states): 11 s on 16 vCPUs (Intel Xeon).", "r²SCAN+SOC single point with band energies (6 atoms, 6×6×6 k-mesh, bands at 7 k-points): 15 s on 4 vCPUs (Intel Xeon).", "Together these used 23 vCPU-minutes."]}}